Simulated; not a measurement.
{"formula": "FeNi4", "space_group": "I4/m", "property": "magnetocrystalline anisotropy and orbital moments", "method": {"name": "r²SCAN with spin–orbit coupling, in the projected form, by second variation, summed by tetrahedra", "program": "dft", "known_error": "On 20 ferromagnetic metals in our tests, given their measured structures and orders, it had the measured easy direction for 16 and the anisotropy constant within a factor of two for 10, but another order can reverse its sign. r²SCAN has no unique form for spins that can tilt. On 60 random magnets with small cells, in the DFT code but with smearing, older PAW data and coarser k-meshes, the spin–orbit part in its multicollinear form, which we trust less, differed from the projected form's by a median of 21%, and had the other sign for 6. In the projected form, second variation came within 10% of self-consistent runs for 56 of the 58 of those that had both."}, "notes": ["The anisotropy field is 2K/M, the magnetic hardness is √(K/μ₀M²), and the bound on the energy product is for a coercivity as large as that field.", "The anisotropy is for 0 K, and includes the dipolar energy. We haven't tested the orbital moments against measurements.", "The remaining notes are on the crystal's structure and ground state.", "r²SCAN puts the magnetic metals Cr, Fe and Co too low in energy beside many of their compounds, so one that has been made can seem unstable, most of all where that element is among its competing phases.", "r²SCAN can give a metal moments that are too large, or that the real one lacks, and can choose the wrong order."], "values": {"anisotropy_constant_MJ_per_m3": 0.44, "anisotropy_energy_meV_per_magnetic_atom": 0.03, "easy_axis": "c", "direction_is_clear_of_the_k_point_error": true, "anisotropy_field_T": 0.88, "magnetic_hardness_parameter": 0.59, "bound_on_the_energy_product_kJ_per_m3": 318, "spin_magnetisation_T": 1.26, "orbital_moments_μB": {"spins along c": {"Fe": 0.055, "Ni": 0.05}, "spins along a": {"Fe": 0.056, "Ni": 0.051}}}, "measured": ["Measured on Ni80Fe20 (Fm-3m): magnetic anisotropy constant 0.00015 MJ/m³ (approximate value).", "Measured on Ni80Fe20 (Fm-3m): magnetic anisotropy constant 0.00015 MJ/m³.", "Measured on Ni80Fe20 (Fm-3m): saturation magnetisation 1.04 T (298 K).", "Measured on Ni80Fe20 (fcc, Fm-3m): saturation magnetisation 1.01 T (290 K).", "Measured on Ni80Fe20 (Fm-3m): saturation magnetisation 1.06 T."], "structure": {"cell": {"a": 5.539, "c": 3.514}, "sites": [["Fe", "2a", 0, 0, 0], ["Ni", "8h", 0.1985, 0.3991, 0]], "relaxed_in": "r²SCAN", "starting_structure": "a calculated one from the Alexandria database"}, "ground_state": {"method": "r²SCAN", "program": "dft", "energy_above_hull_meV_per_atom": 44, "magnetic_order": "ferromagnetic"}, "notes_on_the_results": {"notes": ["Spin–orbit coupling is added to the collinear state by second variation. In r²SCAN the spin moments within atomic spheres are Fe 3.10, Ni 0.78 μB. The magnetic atoms are taken to be those of Fe and Ni.", "The easy axis is c. Spins at right angles to it, along a, cost 0.0296 meV per magnetic atom more, so K = 0.44 MJ/m³, to within about 0.02 from the k-points and how they are summed.", "In meV per magnetic atom, the energy along a less that along c is made of +0.0267 from spin–orbit coupling in second variation with smearing, +0.0016 from removing the smearing and +0.0014 from the dipolar fields between the atoms (without a sample's shape). Half the change in each element's spin–orbit energy is Fe +0.0057, Ni +0.0212. That splits what two elements cause together equally between them, and would add up to the first part if second order were exact.", "Orbital moments are means over a site's atoms, projected on orthogonalised (Löwdin) atomic orbitals, in second variation, and positive where parallel to the atom's spin.", "The dipolar part is summed over the spin density of the run without spin–orbit coupling. It leaves out each atom's field on itself, taking an atom to be all the points that lie nearest to it.", "In its projected form, r²SCAN sees the spin density only along the direction that is being tested, so a tilt of the spins away from that direction has no exchange field.", "The finest k-mesh has 9,720 points. The directions' energies are summed on it by tetrahedra, which have no smearing but converge more slowly with the k-mesh. The density, the spin and orbital moments and the elements' shares have a Gaussian smearing of 0.1 eV. The PAW data and the cutoff, of 561 eV, are the defaults of the DFT code."]}, "run_times": {"this_property": ["r²SCAN single point (5 atoms, 1,215 k-points, spin-polarised): 23 s on 4 vCPUs (Intel Xeon).", "NumPy and SciPy, dipolar sum over the spin density: 2 s on 4 vCPUs (Intel Xeon).", "r²SCAN single point with force-theorem magnetic anisotropy, continued from the converged state (5 atoms, 1,215 k-points, 9,720-point k-mesh for the non-self-consistent bands, spin-polarised): 4.3 min on 4 vCPUs (Intel Xeon).", "Together these used 19 vCPU-minutes."]}}